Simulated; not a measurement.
{"formula": "FeHP2O7", "space_group": "P2_1/c", "property": "relaxed structure and formation energy", "method": {"name": "r²SCAN+U (U = 2.5 eV on Fe)", "program": "dft", "known_error": "On oxides and halides with a U in our tests, it missed measured formation enthalpies by 0.03 eV per atom and volumes by 1% on average. Its competing phases and elements may have used any of our builds. Put on one zero, their energies agreed within 0.13 meV per atom in nine of ten, but about one magnetic run in fifty ended in another state."}, "notes": ["A learned potential took the relaxation's first steps, and DFT finished it. No distortion of lower symmetry was looked for, except any that an order of spins or orbitals brings, so the crystal may be unstable against one.", "The hull is built from a list of measured and predicted phases of these elements, in the same method. Most of those were relaxed by a learned potential and then loosely by DFT, which in a few left the potential's cell as it was.", "The energies of the metals with a U, and of O₂, F₂ and Cl₂, each have a shift that is fitted to measured formation enthalpies.", "A label such as P1 counts that element's sites, in the structure's order.", "The formation energy is relative to Fe's fitted energy, H₂ molecules, black P (measured enthalpies usually start from red P or else from white P, which lies higher) and O₂'s fitted energy.", "Its gap is called direct or indirect in the zone of the magnetic cell, which is twice as large as the crystal's primitive cell and folds its bands.", "In our tests on oxides, the gap in r²SCAN with a U missed measured ones by 0.5 eV on average, and was about as often too wide as too narrow.", "r²SCAN+U can choose the wrong magnetic order, or give one to a crystal that really has none."], "values": {"formation_energy_eV_per_atom": -2.132, "energy_above_hull_meV_per_atom": 6, "band_gap_eV": 2.93, "gap_is_direct": true, "least_direct_gap_eV": 2.93, "density_g_per_cm3": 3.08, "volume_Å3_per_atom": 11.3, "magnetic_order": "antiferromagnetic", "kind_of_order_is_decided_in_this_method": true, "net_moment_μB_per_formula_unit": 0.0, "dimensions_of_bonding": 3, "is_polar": false, "nearest_neighbours_Å": {"H–O": 0.98, "P–O": 1.5, "Fe–O": 1.94}, "neighbours": {"Fe": "6 O at 1.94 to 2.17 Å [FeO₆ octahedron, uneven bonds, angles 77 to 100°]", "H": "1 O at 0.98 Å, facing 1 O at 1.83 Å (O–H···O 156°)", "P1 and P2": "4 O at 1.50 to 1.60 Å", "O1": "1 P at 1.54 Å and 2 Fe at 2.09 and 2.17 Å", "O2, O3, O4 and O6": "1 P at 1.50 to 1.52 Å and 1 Fe at 1.94 to 2.03 Å (P–O–Fe 135 to 148°)", "O5": "2 P at 1.59 and 1.60 Å (135° apart)", "O7": "1 H at 0.98 Å and 1 P at 1.56 Å"}, "shortest_distances_of_other_pairs_Å": {"Fe–Fe": 3.33}, "lowest_mixture_of_other_formulas": [{"formula": "FeH2P3O10", "space_group": "P2_1/c", "share_of_atoms": 0.727, "formation_energy_eV_per_atom": -2.098, "structure_is_from": "the Materials Project"}, {"formula": "FePO4", "space_group": "P-1", "share_of_atoms": 0.273, "formation_energy_eV_per_atom": -2.197, "structure_is_from": "the Materials Project"}], "energy_above_that_mixture_meV_per_atom": -7}, "structure": {"cell": {"a": 7.409, "b": 8.307, "c": 9.828, "beta": 124.71}, "sites": [["Fe", "4e", 0.0457, 0.1977, 0.0225], ["H", "4e", 0.3839, 0.1173, 0.4943], ["P", "4e", 0.061, 0.5096, 0.2388], ["P", "4e", 0.4247, 0.7175, 0.3054], ["O", "4e", 0.0032, 0.5036, 0.3664], ["O", "4e", 0.0718, 0.1592, 0.6887], ["O", "4e", 0.0896, 0.1208, 0.4057], ["O", "4e", 0.2699, 0.7303, 0.6285], ["O", "4e", 0.3053, 0.5794, 0.3389], ["O", "4e", 0.36, 0.1511, 0.1503], ["O", "4e", 0.4607, 0.6449, 0.9262]], "relaxed_in": "r²SCAN+U (U = 2.5 eV on Fe)", "before_relaxation": {"source": "a calculated one from the Materials Project", "space_group": "P2_1/c", "cell": {"a": 7.378, "b": 8.265, "c": 9.798, "beta": 124.91}, "sites": [["Fe", "4e", 0.046, 0.1971, 0.0234], ["H", "4e", 0.3797, 0.1171, 0.4915], ["P", "4e", 0.0589, 0.5089, 0.2382], ["P", "4e", 0.4248, 0.7171, 0.307], ["O", "4e", 0.0017, 0.5032, 0.3657], ["O", "4e", 0.0693, 0.1599, 0.6873], ["O", "4e", 0.0922, 0.1205, 0.4068], ["O", "4e", 0.2688, 0.7292, 0.6302], ["O", "4e", 0.3038, 0.5783, 0.3381], ["O", "4e", 0.36, 0.1506, 0.1498], ["O", "4e", 0.4634, 0.6472, 0.9303]]}}, "notes_on_the_results": {"notes": ["Through its 6 O, Fe shares an edge with 1 Fe, and corners with 6 P. Through its 4 O, P1 shares corners with 4 Fe and 1 P (P–O–P 135°). Through its 4 O, P2 shares corners with 2 Fe and 1 P (P–O–P 135°).", "The crystal lies 6 meV per atom above another structure of this formula, one from the Materials Project in space group P2_1/c too but with its atoms arranged differently. That structure has a formation energy of −2.138 eV per atom and 11.3 Å³ per atom, and is listed with 44 atoms in its primitive cell. On its own mesh of k-points, that structure's gap is 2.8 eV in r²SCAN+U (a full calculation may find another magnetic order, and a gap that differs by about 1 eV).", "The FePO₄ in the mixture lies 17 meV per atom below a measured form, which is in space group P3_121 (COD 1518115).", "Occupations of the d shells' natural orbitals, out of 1 for each spin, with U = 2.5 eV on Fe: Fe, majority 1.00 × 2, 0.99 × 3 and minority 0.22, 0.20, 0.11, 0.09, 0.07."]}, "run_times": {"relaxation_and_ground_state": ["The learned potential PET-OMat, first guess at the structure, which DFT may not use (44 atoms): 16 s on 4 vCPUs (AMD EPYC).", "r²SCAN+U single point, 24 runs: from 8 s (44 atoms, 3×3×3 k-mesh, light settings) to 57 s (88 atoms, 48 k-points, spin-polarised) on 16 vCPUs (AMD EPYC), summing to 8.1 min.", "r²SCAN+U relaxation (44 atoms, 3×3×3 k-mesh, spin-polarised, 10 steps): 41 s on 16 vCPUs (AMD EPYC).", "r²SCAN+U single point with band energies, 2 runs (88 atoms, 48 k-points, spin-polarised): 1.9 min (bands at 34 k-points) and 2.6 min (bands at 50 k-points) on 16 vCPUs (AMD EPYC).", "Together these used 3.6 vCPU-hours."]}}